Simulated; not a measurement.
{"formula": "Cs3Bi2Br9", "space_group": "P-3m1", "property": "electric field gradients and quadrupole couplings", "method": {"name": "r²SCAN+rVV10", "program": "dft", "known_error": "In our tests on 74 crystals, 83 quadrupole couplings of various elements lay typically 10% from the measured ones, and within 25% four times in five, though small ones can be far off."}, "notes": ["The gradients are for atoms at rest. Vzz is the tensor's principal value of largest size. A coupling is the size of eQVzz/h, for the isotope's tabulated quadrupole moment Q (Stone, IAEA, INDC(NDS)-0833, 2021, and for Bi arXiv:2503.19488). A site's number counts its element's sites in the structure's order. The gradients are calculated with harder PAW data than usual, which can change the gradients at elements other than Bi by about a tenth.", "Spin–orbit coupling is left out, which can move the gradients at and beside Bi. In our tests it moved some heavy elements' by next to nothing, and Bi's in Bi₂Se₃ by over half.", "The remaining notes are on the crystal's structure and ground state.", "Without spin–orbit coupling, the gap in r²SCAN+rVV10 of a compound of Pb, Bi or Po can be far wider than the real one, as it is in PbTe and Bi₂Te₃.", "With spin–orbit coupling a gap in r²SCAN+rVV10 is usually too narrow, so it needn't be nearer the real one than the gap without."], "structure": {"cell": {"a": 7.896, "c": 9.795}, "sites": [["Cs", "1a", 0, 0, 0], ["Cs", "2d", "1/3", "2/3", 0.3359], ["Bi", "2d", "1/3", "2/3", 0.8067], ["Br", "3e", 0.5, 0, 0], ["Br", "6i", 0.1638, 0.8362, 0.6591]], "relaxed_in": "r²SCAN+rVV10", "starting_structure": "a calculated one from the Materials Project"}, "values": {"sites": {"Cs1": {"Vzz_1e21_V_per_m2": -0.25, "asymmetry": 0.0, "isotope": "133Cs", "quadrupole_coupling_size_MHz": 0.021, "highest_NQR_line_MHz": 0.004}, "Cs2": {"Vzz_1e21_V_per_m2": 0.72, "asymmetry": 0.0, "isotope": "133Cs", "quadrupole_coupling_size_MHz": 0.06, "highest_NQR_line_MHz": 0.013}, "Bi": {"Vzz_1e21_V_per_m2": -2.78, "asymmetry": 0.0, "Vzz_axis": "along c", "isotope": "209Bi", "quadrupole_coupling_size_MHz": 28.4, "highest_NQR_line_MHz": 4.73}, "Br1": {"Vzz_1e21_V_per_m2": 23.6, "asymmetry": 0.03, "isotope": "79Br", "quadrupole_coupling_size_MHz": 176, "highest_NQR_line_MHz": 88.2}, "Br2": {"Vzz_1e21_V_per_m2": 27.0, "asymmetry": 0.0, "isotope": "79Br", "quadrupole_coupling_size_MHz": 202, "highest_NQR_line_MHz": 101}}}, "ground_state": {"method": "r²SCAN+rVV10", "program": "dft", "energy_above_hull_meV_per_atom": 0, "magnetic_order": "none"}, "notes_on_the_results": {"notes": ["By Löwdin's projections, Bi's p orbital along the axis of Vzz holds 0.70 electrons, and the two across it 0.68 each on average. These counts move charge from anions to cations, so they compare only between sites with like neighbours, and to about 0.03 electron. In our tests an imbalance of under 0.2 electron followed the gradient poorly.", "The remaining notes are on the crystal's structure and ground state.", "The crystal's relaxation began in space group C2/c with 28 atoms in the primitive cell, and ended within 0.03 Å of the higher symmetry of space group P-3m1."]}, "run_times": {"this_property": ["r²SCAN+rVV10 single point with electric field gradients (14 atoms, 100 k-points, 800 eV cutoff): 2.9 min on 4 vCPUs (AMD EPYC).", "r²SCAN+rVV10 single point (14 atoms, 100 k-points): 42 s on 4 vCPUs (AMD EPYC).", "Together these used 15 vCPU-minutes."]}}